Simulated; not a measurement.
{"formula": "Sc3AlO6", "space_group": "Cmc2_1", "property": "electric field gradients and quadrupole couplings", "method": {"name": "r²SCAN", "program": "dft", "known_error": "In our tests on 74 crystals, 83 quadrupole couplings of various elements lay typically 10% from the measured ones, and within 25% four times in five, though small ones can be far off."}, "notes": ["The gradients are for atoms at rest. Vzz is the tensor's principal value of largest size. A coupling is the size of eQVzz/h, for the isotope's tabulated quadrupole moment Q (Stone, IAEA, INDC(NDS)-0833, 2021). A site's number counts its element's sites in the structure's order.", "The remaining notes are on the crystal's structure and ground state.", "The gap in r²SCAN is typically 20 to 30% too narrow, by our tests."], "caution": "Some of these results are doubtful; see the notes after them.", "values": {"sites": {"Sc1": {"Vzz_1e21_V_per_m2": 1.75, "asymmetry": 0.27, "isotope": "45Sc", "quadrupole_coupling_size_MHz": 9.31, "highest_NQR_line_MHz": 1.98}, "Sc2": {"Vzz_1e21_V_per_m2": -4.12, "asymmetry": 0.65, "isotope": "45Sc", "quadrupole_coupling_size_MHz": 21.9, "highest_NQR_line_MHz": 4.49}, "Al": {"Vzz_1e21_V_per_m2": -1.79, "asymmetry": 0.34, "Vzz_axis": "towards a neighbouring O", "isotope": "27Al", "quadrupole_coupling_size_MHz": 6.34, "highest_NQR_line_MHz": 1.86}, "O1": {"Vzz_1e21_V_per_m2": 3.16, "asymmetry": 0.27, "isotope": "17O", "quadrupole_coupling_size_MHz": 1.95, "highest_NQR_line_MHz": 0.578}, "O2": {"Vzz_1e21_V_per_m2": -0.93, "asymmetry": 0.35, "isotope": "17O", "quadrupole_coupling_size_MHz": 0.573, "highest_NQR_line_MHz": 0.168}, "O3": {"Vzz_1e21_V_per_m2": 1.96, "asymmetry": 0.8, "isotope": "17O", "quadrupole_coupling_size_MHz": 1.21, "highest_NQR_line_MHz": 0.332}, "O4": {"Vzz_1e21_V_per_m2": -1.07, "asymmetry": 0.84, "isotope": "17O", "quadrupole_coupling_size_MHz": 0.66, "highest_NQR_line_MHz": 0.179}}}, "structure": {"cell": {"a": 8.264, "b": 10.385, "c": 5.065}, "sites": [["Sc", "4a", 0, 0.1003, 0], ["Sc", "8b", 0.192, 0.3962, 0.0557], ["Al", "4a", 0, 0.3023, 0.585], ["O", "4a", 0, 0.2861, 0.2408], ["O", "4a", 0, 0.4574, 0.7288], ["O", "8b", 0.1595, 0.2305, 0.7631], ["O", "8b", 0.1618, 0.0227, 0.2779]], "relaxed_in": "r²SCAN", "starting_structure": "a calculated one from the Alexandria database"}, "ground_state": {"method": "r²SCAN", "program": "dft", "energy_above_hull_meV_per_atom": 73, "magnetic_order": "none"}, "notes_on_the_results": {"notes": ["By Löwdin's projections, Al's p orbital along the axis of Vzz holds 0.47 electrons, and the two across it 0.43 each on average. These counts move charge from anions to cations, so they compare only between sites with like neighbours, and to about 0.03 electron. In our tests an imbalance of under 0.2 electron followed the gradient poorly.", "Where the asymmetry is near 1, Vzz's sign and axis say little.", "The remaining notes are on the crystal's structure and ground state.", "The crystal lies 73 meV per atom above another structure of this formula, one from Alexandria in space group R-3."]}, "run_times": {"this_property": ["r²SCAN single point with electric field gradients (20 atoms, 192 k-points): 20 s on 4 vCPUs (AMD EPYC).", "r²SCAN single point (20 atoms, 192 k-points): 34 s on 4 vCPUs (AMD EPYC).", "Together these used 3.6 vCPU-minutes."]}}